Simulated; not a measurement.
{"formula": "Ca3BiN", "space_group": "Pm-3m", "property": "point defect", "of": {"defect": "Nd on Ca's site"}, "method": {"name": "r²SCAN supercell at one k-point, searched from several starting structures in PBEsol, corrected for its size, and set against HSE06's band edges, with the 4f electrons of Nd held in the core, as many as Nd³⁺ has", "program": "VASP 6.6.1, with our DFT code for the band edges and the permittivity, and pydefect 0.10.1 for the correction", "known_error": "This sort of defect wasn't checked systematically, but donors' levels deeper than 0.1 eV were 0.4 eV from measured ones on average, and anion vacancies' 0.6 eV; any level at which the 4f shell of Nd gains or loses an electron is missing, and so is any charge that needs one; formation energies were 0.5 eV off for Schottky and Frenkel pairs, nearly all in halides, and a like calculation of neutral oxygen vacancies was 0.8 eV off."}, "notes": ["Charges from +1 to −1 were calculated, in a supercell of 50 atoms whose images lie 10.9 Å apart. There, at one mean-value k-point, away from Γ, VASP relaxed nine defect structures with PBEsol, and then, with r²SCAN, the best at each charge that the defect held. A relaxation stops, often at its first step in the second functional, once it is predicted to gain under 4 meV more in the first or 8 meV in the second, and that gain is counted. One that runs out of steps may have up to 50 meV left. The size correction (after Kumagai and Oba) uses a static permittivity of 24.", "Only the nearest neighbours are listed, so longer bonds may be left out.", "The remaining notes are on the crystal's structure and ground state.", "The ground state's two gaps alone don't show whether spin–orbit coupling has inverted the bands.", "Without spin–orbit coupling, the gap in r²SCAN of a compound of Pb, Bi or Po can be far wider than the real one, as it is in PbTe and Bi₂Te₃.", "With spin–orbit coupling a gap in r²SCAN is usually too narrow, unless the bands are inverted, so it needn't be nearer the real one than the gap without."], "caution": "Some of these results are doubtful; see the notes after them.", "structure": {"cell": {"a": 4.885}, "sites": [["Ca", "3c", 0, 0.5, 0.5], ["Bi", "1a", 0, 0, 0], ["N", "1b", 0.5, 0.5, 0.5]], "relaxed_in": "r²SCAN", "starting_structure": "a measured one from the Crystallography Open Database"}, "values": {"host_band_gap_eV": 1.05, "stable_charges": [1, 0], "transition_levels": [{"charges": "+1/0", "above_valence_band_eV": 1.04, "below_conduction_band_eV": 0.01, "kind": "shallow donor"}], "formation_energy_with_fermi_level_at_valence_band_top_eV": {"+1": -0.72, "0": 0.33}, "formation_energy_with_fermi_level_in_mid_gap_eV": -0.19, "growth_for_these_energies": {"favours_the_defect": "most", "chemical_potentials_from_elements_at_0_K_eV": {"Nd": 0.0, "Ca": -0.08}, "in_equilibrium_with": ["solid Ca₅Bi₃ from the Materials Project", "solid Nd₄N₃ (structure by analogy)"]}}, "ground_state": {"method": "r²SCAN", "program": "our DFT code", "energy_above_hull_meV_per_atom": 0, "magnetic_order": "none"}, "notes_on_the_results": {"notes": ["Aligned by the mean electrostatic potential, HSE06's valence-band top lies 0.25 eV below r²SCAN's, and its conduction-band bottom 0.10 eV above r²SCAN's, whose gap is 0.70 eV with the supercell's settings. These values leave out spin–orbit coupling, which narrows the ground state's gap by 0.34 eV. Unless it is said below, a deep level stays put while those edges move, so its depth changes by that edge's shift.", "The level (+1/0) is shallow: no deeper state of its electron was found by a search that began in PBEsol, and a hydrogen-like model with a calculated band mass of 0.32 free-electron masses binds it by under 0.01 eV.", "At a charge of +1, it has 2 N at 2.41 Å and 4 Bi at 3.43 Å, where Ca had 2 N at 2.44 Å and 4 Bi at 3.45 Å.", "The 4f electrons of Nd are held in the core, so any band edge, level or trapping that they would bring is left out. At a charge of −1 the extra electrons spread widely from each of the search's usual starting structures that settled in PBEsol, whose conduction band lies too low. So three distorted starting structures were relaxed again at a k-point where that band lies 0.39 eV higher. None gave a settled structure with those electrons localised in the gap. A DX centre isn't ruled out.", "With the Fermi level at the valence-band top, the formation energy is 1.88 eV at a charge of −1. By these runs that charge is never stable, and in a larger cell the defect may not keep it.", "N₂ is taken as no richer than at 1000 K and 1 bar, and all else is at 0 K. With the Fermi level less than 0.72 eV above the valence-band top its energy is below zero, so it would form until it had pushed the Fermi level back."]}, "run_times": {"this_property": ["Our DFT code, HSE06 single point (5 atoms, 128 k-points): 8 s on 16 vCPUs (AMD EPYC).", "Our DFT code, r²SCAN single point with band energies (5 atoms, 256 k-points, bands at 4 k-points): 8 s on 4 vCPUs (Intel Xeon).", "Our DFT code, r²SCAN DFPT Γ-point phonons, permittivity and Born charges with their ground state (5 atoms, 500 k-points, 2,916-point k-mesh for the density and further k-points of its own for the field's response): 59 s on 4 vCPUs (AMD EPYC 9R45).", "pydefect, finite-size charge corrections, 9 runs: 2 to 3 s each on 4 vCPUs, summing to 19 s.", "Its runs, timed or not, include those on the perfect crystal, and any on an element, but not those behind its hull of competing phases."]}}